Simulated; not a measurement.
{"formula": "FrSF5", "space_group": "Pnma", "property": "relaxed structure and formation energy", "method": {"name": "r²SCAN", "program": "dft", "known_error": "On oxides and halides in our tests, it missed measured formation enthalpies by 0.07 eV per atom and volumes by 1% on average."}, "notes": ["A learned potential took the relaxation's first steps, and DFT finished it. No distortion of lower symmetry was looked for, except any that an order of spins or orbitals brings, so the crystal may be unstable against one.", "The values with spin–orbit coupling rest on a further run, with no atom moved. All the others leave it out.", "The hull is built from a list of measured and predicted phases of these elements, in the same method. Most of those were relaxed by a learned potential and then loosely by DFT, which in a few left the potential's cell as it was.", "A label such as F1 counts that element's sites, in the structure's order.", "Our list of phases has no other structure of this formula, so none was compared.", "Nearly all the compounds of Fr from which the hull is built are copies of like elements' compounds, so a missing competing phase is likelier than usual.", "Francium has no stable isotope, so this crystal is radioactive.", "The gap of a halide in r²SCAN is typically 25 to 35% too narrow, by our tests."], "structure": {"cell": {"a": 10.106, "b": 6.677, "c": 8.247}, "sites": [["Fr", "4c", 0.1591, 0.25, 0.1513], ["S", "4c", 0.0956, 0.25, 0.6495], ["F", "4c", 0.2484, 0.25, 0.7028], ["F", "8d", 0.079, 0.0617, 0.8], ["F", "8d", 0.1421, 0.0683, 0.5108]], "relaxed_in": "r²SCAN", "before_relaxation": {"source": "a guess, made by putting other elements into another crystal's structure, with its cell estimated from like compounds, by learned potentials and a fit to DFT's volumes", "space_group": "Pnma", "cell": {"a": 10.344, "b": 6.399, "c": 8.099}, "sites": [["Fr", "4c", 0.161, 0.25, 0.1563], ["S", "4c", 0.0922, 0.25, 0.654], ["F", "4c", 0.244, 0.25, 0.7051], ["F", "8d", 0.0781, 0.0516, 0.8097], ["F", "8d", 0.1365, 0.0577, 0.5103]]}}, "values": {"formation_energy_eV_per_atom": -2.118, "energy_above_hull_meV_per_atom": 0, "band_gap_eV": 5.45, "gap_is_direct": true, "least_direct_gap_eV": 5.45, "density_g_per_cm3": 4.18, "volume_Å3_per_atom": 19.87, "magnetic_order": "none", "formation_energy_with_spin_orbit_eV_per_atom": -2.117, "band_gap_with_spin_orbit_eV": 5.45, "least_direct_gap_with_spin_orbit_eV": 5.45, "dimensions_of_bonding": 3, "is_polar": false, "nearest_neighbours_Å": {"S–F": 1.61, "Fr–F": 3.15}, "neighbours": {"Fr": "12 F at 3.15 to 3.58 Å [1 more F at 3.81 Å]", "S": "5 F (1 at 1.61, 2 at 1.73 and 2 at 1.77 Å)", "F1": "1 S at 1.61 Å and 2 Fr at 3.49 Å", "F2": "1 S at 1.77 Å and 3 Fr (1 at 3.21, 1 at 3.26 and 1 at 3.58 Å)", "F3": "1 S at 1.73 Å and 2 Fr at 3.15 and 3.21 Å"}, "lowest_mixture_of_other_formulas": [{"formula": "SF6", "space_group": "P-3m1", "share_of_atoms": 0.667, "formation_energy_eV_per_atom": -1.915, "structure_is_from": "the Materials Project"}, {"formula": "FrF", "space_group": "Fm-3m", "share_of_atoms": 0.286, "formation_energy_eV_per_atom": -2.761, "structure_is_by_analogy": true}, {"formula": "S", "share_of_atoms": 0.048}], "energy_above_that_mixture_meV_per_atom": -53}, "notes_on_the_results": {"notes": ["The formation energy is relative to bcc Fr (a calculated form, as the solid has never been made), orthorhombic S₈ and F₂ molecules.", "The relaxed crystal is itself among the listed phases, one built by analogy with a form of RbSF₅.", "No moments survive from a start with parallel spins.", "The band gap is direct, at Γ."]}, "run_times": {"relaxation_and_ground_state": ["The learned potential PET-MAD, first guess at the structure, which DFT may not use (28 atoms): 13 s on 4 vCPUs (AMD EPYC).", "r²SCAN single point, 2 runs (28 atoms): 59 s (12 k-points) and 2.5 min (24 k-points, spin-polarised) on 4 vCPUs (Intel Xeon).", "r²SCAN single point (28 atoms, 72 k-points): 19 s on 16 vCPUs (Intel Xeon).", "r²SCAN relaxation (28 atoms, 24 k-points, 12 steps): 48 s on 16 vCPUs (AMD EPYC).", "r²SCAN single point with band energies (28 atoms, 24 k-points, bands at 42 k-points): 16 s on 16 vCPUs (AMD EPYC).", "r²SCAN single point with band energies (28 atoms, 24 k-points, bands at 4 k-points): 72 s on 4 vCPUs (Intel Xeon).", "r²SCAN+SOC single point with band energies (28 atoms, 12 k-points, bands at 11 k-points): 75 s on 16 vCPUs (AMD EPYC).", "Together these used 62 vCPU-minutes."]}}